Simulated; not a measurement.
{"material": "LaAl₀.₂₅Lu₀.₇₅O₃/LaGa₀.₅Sc₀.₅O₃ on LaGa₀.₅Sc₀.₅O₃(001)", "family": "junctions of perovskite oxides", "design": {"substrate": "LaGa0.5Sc0.5O3", "face": "001", "first": "LaAl0.25Lu0.75O3", "second": "LaGa0.5Sc0.5O3"}, "junction": "LaAl₀.₂₅Lu₀.₇₅O₃/LaGa₀.₅Sc₀.₅O₃ on LaGa₀.₅Sc₀.₅O₃(001)", "structure": "perovskite", "substrate": "LaGa₀.₅Sc₀.₅O₃", "face": "(001)", "method": {"program": "dft", "version": "0.2.0 for most permittivities and relaxations of superlattices", "settings": "PAW at 520 eV. Each layer is relaxed in r²SCAN as a strained bulk crystal. Its band edges are those of a dielectric-dependent hybrid, which is PBE0 with its share of exact exchange set once to the inverse of the layer's electronic permittivity in r²SCAN. r²SCAN adds the shifts from a finer k-mesh and from spin–orbit coupling. The potentials at the atoms of an r²SCAN superlattice line up the two layers, whose middles are held while the interfaces relax, and the barriers are the mean of its two interfaces'."}, "check_against_measurements": {"summary": "The barrier for holes was compared with five measured junctions (Schafranek et al., 2011; Treske et al., 2015; Baniecki et al., 2017; Kim et al., 2019; Hoffmann et al., 2026), which are too few for a verdict. Two of the five are photoemission values that their authors think 0.3 and 0.4 eV too small, and two more junctions were left out since laboratories disagree. Its mean error was 0.58 eV in a value, more than the measured values' mean size of 0.34 eV, and 0.43 eV in a change between two junctions, which beats predicting no change (0.73 eV) only through one of the five. Two barriers calculated as 1.1 eV were measured as 0.16 and 0.30 eV, and one calculated as −0.54 eV as 0.15 eV. HSE06, which hadn't been chosen beforehand, did better on the same five, with 0.37 eV in a value and 0.16 eV in a change. The barrier for electrons did worse than predicting no change, with a mean error of 1.2 eV on six junctions, whose values were derived from valence offsets and gaps, or from tunnelling fits that their authors call underestimates (Kim et al., 2017 and 2019; Cho et al., 2021). Alloys and the gaps are unchecked.", "properties": {"barrier for holes": {"bar": "missed, with too few cases, an error in a change of 0.43 eV, against a bar of 0.35 and 0.73 for predicting no change, and an error in a value of 0.58 eV, against a bar of 0.17", "least_change_taken_as_resolved": "0.75 eV"}}, "failed": {"barrier for electrons": "an error in a change of 0.83 eV, against a bar of 0.13 and 0.27 for predicting no change"}}, "warnings": "An alloy is one small ordered cell, the interfaces are undoped, and the atoms don't vibrate. Whether a layer could be grown, or would relax its strain, separate or take another structure, is untested. Each bulk layer keeps a centre of inversion, so a ferroelectric is calculated unpolarised. The superlattice's free planes can polarise. In five junctions with a titanate, barring their moves in the plane changed the r²SCAN line-up by up to 0.05 eV. Relaxed in the DFT code's r²SCAN, eleven alloys' lattice constants lay from 0.1% below to 0.8% above the interpolated ones, so an alloy's strains can be out by that much. Two B cations in equal amounts are in rock-salt order, whose gap may be far from a random alloy's. The layers share an AO plane at one interface and a BO₂ plane at the other, and the barriers are the mean of the two. Those planes leave no charge even where the cations' valences differ, so any electron gas is left out.", "definitions": "The barrier for electrons is the second layer's conduction edge less the first's, and that for holes is the first's valence edge less the second's. Of the four methods, the last is the result, and the only one that the check against measurements speaks of. The substrate only sets the lattice in the plane. Strain is positive under tension, against a lattice that in an alloy is interpolated linearly between calculated ones.", "barriers_from_the_first_layer_into_the_second_eV": {"r²SCAN": {"electrons": -0.286, "holes": 0.784}, "HSE06": {"electrons": -0.302, "holes": 0.41}, "dielectric-dependent hybrid": {"electrons": -0.356, "holes": 0.364}, "that hybrid with spin–orbit coupling": {"electrons": -0.357, "holes": 0.575}}, "calculated_alignment": "staggered (type II)", "layers": [{"material": "LaAl₀.₂₅Lu₀.₇₅O₃", "is_an_ordered_model_of_an_alloy": true, "strains_along_the_cell_vectors_in_the_plane_percent": [-2.7, -2.7], "principal_strains_in_the_plane_percent": [-2.7, -2.7], "strain_along_the_growth_percent": 3.79, "mean_bonds_A": {"Al–O": 1.965, "Lu–O": 2.175}, "warning": "The spin–orbit shift of a valence edge with Lu 4f in it is r²SCAN's, and is too large. In LaLuO₃ the DFT code gives 0.21 eV in r²SCAN, and 0.04 eV in the hybrid itself.", "mean_B_O_B_angles_degrees": {"in the plane": 145.6, "across the plane": 149.6}, "electronic_permittivity_r2scan": 4.41, "share_of_exact_exchange": 0.227, "orbitals_of_the_edges_r2scan": {"valence": {"O 2p": 0.63, "Lu 5p": 0.009, "Lu 4f": 0.332, "La 5d": 0.018, "La 4f": 0.006}, "conduction": {"O 2s": 0.005, "O 2p": 0.04, "Lu 5d": 0.242, "La 5d": 0.21, "La 4f": 0.498}}, "gap_eV": {"r²SCAN": 4.338, "HSE06": 6.04, "dielectric-dependent hybrid": 6.55, "that hybrid with spin–orbit coupling": 6.337}, "structure_before_relaxing_A": {"symbols": ["O", "O", "O", "O", "O", "O", "O", "O", "O", "O", "O", "O", "Al", "Lu", "Lu", "Lu", "La", "La", "La", "La"], "cell": [[5.621, 0.0, 0.0], [0.0, 5.621, 0.0], [0.0, 0.0, 8.3053]], "positions": [[1.264725, 1.545775, -0.20763], [4.075225, 1.264725, 0.20763], [1.545775, 4.356275, -0.20763], [4.356275, 4.075225, 0.20763], [0.281053, 0.0, 2.076325], [2.529447, 2.8105, 2.076325], [1.264725, 1.545775, 4.36028], [4.075225, 1.264725, 3.94502], [1.545775, 4.356275, 4.36028], [4.356275, 4.075225, 3.94502], [-0.281053, 0.0, 6.228975], [3.091553, 2.8105, 6.228975], [0.0, 0.0, 0.0], [2.8105, 2.8105, 0.0], [0.0, 0.0, 4.15265], [2.8105, 2.8105, 4.15265], [2.8105, 0.0, 2.076325], [0.0, 2.8105, 2.076325], [2.8105, 0.0, 6.228975], [0.0, 2.8105, 6.228975]]}, "structure_after_relaxing_A": {"symbols": ["O", "O", "O", "O", "O", "O", "O", "O", "O", "O", "O", "O", "Al", "Lu", "Lu", "Lu", "La", "La", "La", "La"], "cell": [[5.621, 0.0, 0.0], [0.0, 5.621, 0.0], [0.075403, -0.00069, 8.479829]], "positions": [[1.174757, 1.515641, 8.091158], [4.135426, 1.121054, 0.388987], [1.560977, 4.499256, 8.090842], [4.521646, 4.104669, 0.388671], [0.569931, 0.158285, 1.994874], [2.278028, 2.976471, 2.103283], [1.094902, 1.749288, 4.809852], [3.905861, 1.057798, 3.658936], [1.790542, 4.562512, 4.820893], [4.601501, 3.871022, 3.669977], [5.126472, -0.158976, 6.484954], [3.418375, 2.643838, 6.376546], [-0.0, -0.0, 0.0], [2.8105, 2.8105, 0.0], [0.037701, -0.000345, 4.239914], [2.848201, 2.810155, 4.239914], [2.912713, -0.196792, 2.01539], [-0.04499, 2.581399, 2.003587], [2.78369, 0.196102, 6.464438], [0.120393, 3.038911, 6.476241]]}}, {"material": "LaGa₀.₅Sc₀.₅O₃", "is_an_ordered_model_of_an_alloy": true, "strains_along_the_cell_vectors_in_the_plane_percent": [0.0, 0.0], "principal_strains_in_the_plane_percent": [0.0, 0.0], "strain_along_the_growth_percent": -0.03, "mean_bonds_A": {"Ga–O": 1.995, "Sc–O": 2.086}, "mean_B_O_B_angles_degrees": {"in the plane": 154.3, "across the plane": 152.8}, "electronic_permittivity_r2scan": 4.63, "share_of_exact_exchange": 0.216, "orbitals_of_the_edges_r2scan": {"valence": {"O 2p": 0.958, "Ga 3d": 0.007, "La 5p": 0.022, "La 5d": 0.01}, "conduction": {"O 2s": 0.02, "O 2p": 0.039, "Ga 4p": 0.016, "Sc 3d": 0.341, "La 5d": 0.233, "La 4f": 0.35}}, "gap_eV": {"r²SCAN": 4.836, "HSE06": 6.148, "dielectric-dependent hybrid": 6.558, "that hybrid with spin–orbit coupling": 6.556}, "structure_before_relaxing_A": {"symbols": ["O", "O", "O", "O", "O", "O", "O", "O", "O", "O", "O", "O", "Ga", "Sc", "Sc", "Ga", "La", "La", "La", "La"], "cell": [[5.621, 0.0, 0.0], [0.0, 5.621, 0.0], [0.0, 0.0, 7.949]], "positions": [[1.264725, 1.545775, -0.198732], [4.075225, 1.264725, 0.198732], [1.545775, 4.356275, -0.198732], [4.356275, 4.075225, 0.198732], [0.28104, 0.0, 1.98725], [2.52946, 2.8105, 1.98725], [1.264725, 1.545775, 4.173232], [4.075225, 1.264725, 3.775768], [1.545775, 4.356275, 4.173232], [4.356275, 4.075225, 3.775768], [-0.28104, 0.0, 5.96175], [3.09154, 2.8105, 5.96175], [0.0, 0.0, 0.0], [2.8105, 2.8105, 0.0], [0.0, 0.0, 3.9745], [2.8105, 2.8105, 3.9745], [2.8105, 0.0, 1.98725], [0.0, 2.8105, 1.98725], [2.8105, 0.0, 5.96175], [0.0, 2.8105, 5.96175]]}, "structure_after_relaxing_A": {"symbols": ["O", "O", "O", "O", "O", "O", "O", "O", "O", "O", "O", "O", "Ga", "Sc", "Sc", "Ga", "La", "La", "La", "La"], "cell": [[5.621, 0.0, 0.0], [0.0, 5.621, 0.0], [0.035648, 0.0, 7.946699]], "positions": [[1.202662, 1.580985, 7.593971], [4.056302, 1.173542, 0.353516], [1.600346, 4.447458, 7.593183], [4.453986, 4.040015, 0.352728], [0.476723, 0.104414, 1.939985], [2.351601, 2.914914, 2.033364], [1.263625, 1.636958, 4.326866], [3.995338, 1.229515, 3.620622], [1.66131, 4.391485, 4.326077], [4.393022, 3.984042, 3.619833], [5.179925, -0.104414, 6.006714], [3.305046, 2.706086, 5.913335], [-0.0, -0.0, -0.0], [2.8105, 2.8105, 0.0], [0.017824, -0.0, 3.973349], [2.828324, 2.8105, 3.973349], [2.864256, -0.184301, 1.995158], [-0.035933, 2.626199, 1.978191], [2.792391, 0.184301, 5.951541], [0.07158, 2.994801, 5.968507]]}}], "superlattice": {"thicknesses_A": {"LaAl₀.₂₅Lu₀.₇₅O₃": 23.3, "LaGa₀.₅Sc₀.₅O₃": 25.8}, "atoms_held": [1, 3, 6, 8, 11, 14, 17, 20, 23, 26, 29, 31, 34, 36, 39, 42, 45, 48, 51, 53, 56, 59, 63, 66, 70, 73, 76, 79, 82, 85, 89, 92, 95, 98, 102, 105, 108, 111, 115, 118], "structure_before_relaxing_A": {"symbols": ["O", "O", "O", "O", "O", "O", "O", "O", "O", "O", "O", "O", "O", "O", "O", "O", "O", "O", "O", "O", "O", "O", "O", "O", "O", "O", "O", "O", "O", "O", "O", "O", "O", "Al", "Al", "Al", "Lu", "Lu", "Lu", "Lu", "Lu", "Lu", "Lu", "Lu", "La", "La", "La", "La", "La", "La", "La", "La", "La", "La", "La", "O", "O", "O", "O", "O", "O", "O", "O", "O", "O", "O", "O", "O", "O", "O", "O", "O", "O", "O", "O", "O", "O", "O", "O", "O", "O", "O", "O", "O", "O", "O", "O", "O", "O", "O", "O", "O", "O", "O", "Ga", "Ga", "Ga", "Sc", "Sc", "Sc", "Sc", "Sc", "Sc", "Sc", "Ga", "Ga", "Ga", "La", "La", "La", "La", "La", "La", "La", "La", "La", "La", "La", "La", "La"], "cell": [[5.621, 0.0, 0.0], [0.0, 5.621, 0.0], [0.323214, -0.001897, 49.146302]], "positions": [[1.422568, 1.514434, 48.757631], [1.174757, 1.515641, 8.091158], [1.25016, 1.514951, 16.570987], [4.210829, 1.120364, 8.868816], [4.286232, 1.119674, 17.348645], [1.808788, 4.498049, 48.757315], [1.560977, 4.499256, 8.090842], [1.63638, 4.498566, 16.570671], [4.597049, 4.103979, 8.8685], [4.672452, 4.103289, 17.348329], [0.569931, 0.158285, 1.994874], [0.645334, 0.157595, 10.474703], [0.720737, 0.156905, 18.954532], [2.278028, 2.976471, 2.103283], [2.353431, 2.975781, 10.583112], [2.428834, 2.975091, 19.062941], [1.094902, 1.749288, 4.809852], [1.170305, 1.748598, 13.289681], [1.245708, 1.747908, 21.76951], [3.905861, 1.057798, 3.658936], [3.981264, 1.057108, 12.138765], [4.056667, 1.056418, 20.618594], [1.790542, 4.562512, 4.820893], [1.865945, 4.561822, 13.300722], [1.941348, 4.561132, 21.780551], [4.601501, 3.871022, 3.669977], [4.676904, 3.870332, 12.149806], [4.752307, 3.869642, 20.629635], [5.126472, 5.462024, 6.484954], [5.201875, 5.461334, 14.964783], [3.418375, 2.643838, 6.376546], [3.493778, 2.643148, 14.856375], [3.569181, 2.642458, 23.336204], [0.0, 0.0, 0.0], [0.075403, 5.62031, 8.479829], [0.150806, 5.61962, 16.959658], [2.885903, 2.80981, 8.479829], [2.961306, 2.80912, 16.959658], [0.037701, 5.620655, 4.239914], [0.113104, 5.619965, 12.719743], [0.188507, 5.619275, 21.199572], [2.848201, 2.810155, 4.239914], [2.923604, 2.809465, 12.719743], [2.999007, 2.808775, 21.199572], [2.912713, 5.424208, 2.01539], [2.988116, 5.423518, 10.495219], [3.063519, 5.422828, 18.975048], [5.57601, 2.581399, 2.003587], [5.651413, 2.580709, 10.483416], [5.726816, 2.580019, 18.963245], [2.78369, 0.196102, 6.464438], [2.859093, 0.195412, 14.944267], [0.120393, 3.038911, 6.476241], [0.195796, 3.038221, 14.95607], [0.271199, 3.037531, 23.435899], [1.383284, 1.579088, 24.953477], [1.418932, 1.579088, 32.900176], [1.45458, 1.579088, 40.846875], [4.272572, 1.171645, 25.659721], [4.30822, 1.171645, 33.60642], [4.343868, 1.171645, 41.553119], [4.056302, 1.173542, 0.353516], [1.780968, 4.44556, 24.952689], [1.816616, 4.44556, 32.899388], [1.852264, 4.44556, 40.846087], [4.670256, 4.038118, 25.658933], [4.705904, 4.038117, 33.605632], [4.741552, 4.038118, 41.552331], [4.453986, 4.040015, 0.352728], [0.692993, 0.102517, 27.24619], [0.728641, 0.102517, 35.192889], [0.764289, 0.102517, 43.139588], [2.567871, 2.913016, 27.339569], [2.603519, 2.913016, 35.286268], [2.639167, 2.913016, 43.232967], [1.479895, 1.63506, 29.633071], [1.515543, 1.63506, 37.57977], [1.551191, 1.63506, 45.526469], [4.211608, 1.227617, 28.926827], [4.247256, 1.227617, 36.873526], [4.282904, 1.227617, 44.820225], [1.87758, 4.389587, 29.632282], [1.913228, 4.389587, 37.578981], [1.948876, 4.389587, 45.52568], [4.609292, 3.982144, 28.926038], [4.64494, 3.982144, 36.872737], [4.680588, 3.982144, 44.819436], [5.360547, 5.514688, 23.36622], [5.396195, 5.514689, 31.312919], [5.431843, 5.514689, 39.259618], [5.467491, 5.514689, 47.206317], [3.521316, 2.704188, 31.21954], [3.556964, 2.704188, 39.166239], [3.592612, 2.704188, 47.112938], [0.21627, 5.619103, 25.306205], [0.251918, 5.619102, 33.252904], [0.287566, 5.619103, 41.199603], [3.02677, 2.808602, 25.306205], [3.062418, 2.808602, 33.252904], [3.098066, 2.808602, 41.199603], [2.8105, 2.8105, 0.0], [0.234094, 5.619102, 29.279554], [0.269742, 5.619103, 37.226253], [0.30539, 5.619102, 45.172952], [3.044594, 2.808602, 29.279554], [3.080242, 2.808602, 37.226253], [3.11589, 2.808602, 45.172952], [3.080526, 5.434802, 27.301363], [3.116174, 5.434802, 35.248062], [3.151822, 5.434802, 43.194761], [0.180337, 2.624302, 27.284396], [5.836985, 2.624302, 35.231095], [5.872633, 2.624302, 43.177794], [2.973013, 0.182404, 23.311047], [3.008661, 0.182404, 31.257746], [3.044309, 0.182404, 39.204445], [3.079957, 0.182404, 47.151144], [0.28785, 2.992903, 31.274712], [0.323498, 2.992903, 39.221411], [0.359146, 2.992903, 47.16811]]}, "structure_after_relaxing_A": {"symbols": ["O", "O", "O", "O", "O", "O", "O", "O", "O", "O", "O", "O", "O", "O", "O", "O", "O", "O", "O", "O", "O", "O", "O", "O", "O", "O", "O", "O", "O", "O", "O", "O", "O", "Al", "Al", "Al", "Lu", "Lu", "Lu", "Lu", "Lu", "Lu", "Lu", "Lu", "La", "La", "La", "La", "La", "La", "La", "La", "La", "La", "La", "O", "O", "O", "O", "O", "O", "O", "O", "O", "O", "O", "O", "O", "O", "O", "O", "O", "O", "O", "O", "O", "O", "O", "O", "O", "O", "O", "O", "O", "O", "O", "O", "O", "O", "O", "O", "O", "O", "O", "Ga", "Ga", "Ga", "Sc", "Sc", "Sc", "Sc", "Sc", "Sc", "Sc", "Ga", "Ga", "Ga", "La", "La", "La", "La", "La", "La", "La", "La", "La", "La", "La", "La", "La"], "cell": [[5.621, 0.0, 0.0], [0.0, 5.621, 0.0], [0.323214, -0.001897, 49.146302]], "positions": [[1.533452, 1.503581, 48.82393], [1.174757, 1.515641, 8.091158], [1.251915, 1.515524, 16.561434], [4.210829, 1.120364, 8.868816], [4.285602, 1.122173, 17.336033], [1.819363, 4.427772, 48.820394], [1.560977, 4.499256, 8.090842], [1.634931, 4.496462, 16.562072], [4.597049, 4.103979, 8.8685], [4.669297, 4.105349, 17.338489], [0.520834, 0.138951, 1.960686], [0.645334, 0.157595, 10.474703], [0.718128, 0.153615, 18.91936], [2.311853, 2.968935, 2.046179], [2.353431, 2.975781, 10.583112], [2.431148, 2.979142, 19.047166], [1.088586, 1.750652, 4.780927], [1.170305, 1.748598, 13.289681], [1.235518, 1.766993, 21.711023], [3.870124, 1.032397, 3.64581], [3.981264, 1.057108, 12.138765], [4.063064, 1.0633, 20.59157], [1.777224, 4.558538, 4.79921], [1.865945, 4.561822, 13.300722], [1.971444, 4.590913, 21.708696], [4.621126, 3.847545, 3.661799], [4.676904, 3.870332, 12.149806], [4.765777, 3.863659, 20.618866], [5.120535, 5.461857, 6.469034], [5.201875, 5.461334, 14.964783], [3.410855, 2.644033, 6.361167], [3.493778, 2.643148, 14.856375], [3.545959, 2.651831, 23.321239], [0.029009, 0.00169, 0.030119], [0.075403, 5.62031, 8.479829], [0.149824, 5.620482, 16.946942], [2.885903, 2.80981, 8.479829], [2.961713, 2.809301, 16.94955], [0.02002, 5.625343, 4.223804], [0.113104, 5.619965, 12.719743], [0.203886, 5.622721, 21.135901], [2.847842, 2.813257, 4.211177], [2.923604, 2.809465, 12.719743], [3.003056, 2.812628, 21.175668], [2.894925, 5.45006, 1.954545], [2.988116, 5.423518, 10.495219], [3.063146, 5.422951, 18.958631], [5.58413, 2.619371, 1.962647], [5.651413, 2.580709, 10.483416], [5.730422, 2.58478, 18.943053], [2.773309, 0.195828, 6.445755], [2.859093, 0.195412, 14.944267], [0.119354, 3.037949, 6.460277], [0.195796, 3.038221, 14.95607], [0.258385, 3.032434, 23.378557], [1.376344, 1.575211, 24.984325], [1.418932, 1.579088, 32.900176], [1.452751, 1.581897, 40.857952], [4.276576, 1.181394, 25.714631], [4.30822, 1.171645, 33.60642], [4.343646, 1.169035, 41.569502], [4.146133, 1.201761, 0.344282], [1.761629, 4.438331, 24.987869], [1.816616, 4.44556, 32.899388], [1.856439, 4.449611, 40.857465], [4.645848, 4.057579, 25.704721], [4.705904, 4.038117, 33.605632], [4.747764, 4.035644, 41.568146], [4.450973, 4.116694, 0.355515], [0.690328, 0.101842, 27.267387], [0.728641, 0.102517, 35.192889], [0.76528, 0.106384, 43.168838], [2.565481, 2.907411, 27.366589], [2.603519, 2.913016, 35.286268], [2.646888, 2.914088, 43.253261], [1.479076, 1.632915, 29.646652], [1.515543, 1.63506, 37.57977], [1.551012, 1.641271, 45.554754], [4.212147, 1.228777, 28.951681], [4.247256, 1.227617, 36.873526], [4.27979, 1.220785, 44.863934], [1.874644, 4.388721, 29.645558], [1.913228, 4.389587, 37.578981], [1.957175, 4.394165, 45.554235], [4.606598, 3.982611, 28.949518], [4.64494, 3.982144, 36.872737], [4.69033, 3.978416, 44.860151], [5.293509, 5.475007, 23.346544], [5.395022, 5.514427, 31.323652], [5.431843, 5.514689, 39.259618], [5.500174, 5.533123, 47.27936], [3.519193, 2.705294, 31.228914], [3.556964, 2.704188, 39.166239], [3.583468, 2.722107, 47.144839], [0.190642, 5.62549, 25.323179], [0.251918, 5.619102, 33.252904], [0.289512, 5.619166, 41.214523], [3.032035, 2.808238, 25.344087], [3.062418, 2.808602, 33.252904], [3.100257, 2.809124, 41.210859], [2.807447, 2.818135, 0.01866], [0.232042, 5.618797, 29.294411], [0.269742, 5.619103, 37.226253], [0.31137, 5.618635, 45.22082], [3.042755, 2.807654, 29.298328], [3.080242, 2.808602, 37.226253], [3.118295, 2.808373, 45.201752], [3.070898, 5.436395, 27.336887], [3.116174, 5.434802, 35.248062], [3.154487, 5.435125, 43.219475], [0.178688, 2.625238, 27.312084], [5.836985, 2.624302, 35.231095], [5.87587, 2.622261, 43.202986], [2.941126, 0.200765, 23.383745], [3.009816, 0.181974, 31.267652], [3.044309, 0.182404, 39.204445], [3.097306, 0.167021, 47.185827], [0.285117, 2.992999, 31.282739], [0.323498, 2.992903, 39.221411], [0.364157, 2.978067, 47.210434]]}}, "run_times": ["r²SCAN relaxation of a strained layer in the DFT code, 4 runs (20 atoms): 51 to 149 s each on 16 vCPUs (AMD EPYC, Intel Xeon).", "r²SCAN bands and permittivity of a strained layer in the DFT code, 2 runs (20 atoms): 131 to 169 s each on 16 vCPUs (AMD EPYC, Intel Xeon).", "r²SCAN, HSE06, dielectric-dependent hybrid and spin–orbit levels of a strained layer in the DFT code, 2 runs (20 atoms): 159 to 233 s each on 16 vCPUs (AMD EPYC).", "r²SCAN relaxation of the superlattice (120 atoms): 452 s on 16 vCPUs (Intel Xeon)."]}